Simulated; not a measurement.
{"defect": "a vacancy of O", "place": "9.2 Å from the electrode's outer plane at interface 1, in the amorphous HfO₂", "stack": "amorphous HfO₂ between Ti₃AlC(001) electrodes", "series": ["A vacancy of O, in a stack of amorphous HfO₂ between Ti₃AlC(001) electrodes, by its depth", "A vacancy of O in the middle of the oxide, for amorphous HfO₂ between electrodes, by the electrode"], "model": "The clean cell has 285 atoms and an area of 139 Å², with sides of 11.8 and 11.8 Å. It repeats the electrode and the oxide with no vacuum, so it's a shorted capacitor with two interfaces, whose outer planes of metal are 18.5 Å apart. The electrode is 5 atomic planes of cubic antiperovskite Ti₃AlC(001), ending in its planes of Ti and Al, as a stand-in for TiAlC. It has r²SCAN's lattice. The oxide has its exact formula, with no further oxygen for the electrode. So thin a glass lies partly in layers along the electrodes. The learned potential PET-MAD melted the oxide and cooled it over 19 ps to its bulk's density, with springs that kept the electrode whole and the layers from mixing. r²SCAN took the lowest of 3 such stacks, tried 14 local disturbances on it (none of the last round lowered it by over 0.06 eV), and relaxed its atoms and period. It is one model, and a real interface has many structures. A barrier comes from a straight line through the oxide's inner potentials, extended towards the metal, though in a glass they can bend. ", "method": "Plane-wave PAW DFT, with waves that fade out about a cutoff of 510 eV and end at 561, a shifted 2×2×1 k-mesh and 0.2 eV of Gaussian smearing, extrapolated to none. The meta-GGA r²SCAN and the screened hybrid HSE06 each relaxed all the atoms, and the meta-GGA LAK is a single point on r²SCAN's structures. Each functional's last run had a search for lower electronic states, and a free spin unless a note says otherwise. A hybrid gives the oxide the widest gap of these, and is the least suited to the metal. The learned potential PET-MAD relaxed 11 starts at this site. r²SCAN relaxed 3 of the resulting forms and the unrelaxed site, and then the lowest with its ions moved as for a higher and a lower charge. HSE06 began from r²SCAN's lowest, from any near rival of another charge, from the unrelaxed site, and with those moves if a level lay near the Fermi level. Before r²SCAN's lowest form was chosen, another learned potential relaxed 64 distortions of the best so far, and r²SCAN relaxed 1 of the new forms that it gave. The lattice is the clean stack's. Every formation energy includes r²SCAN's step to a 4×4×1 mesh, which is +0.00 eV. The oxide's band edges are its bulk's in the same functional, lined up by the potential at its inner atoms. A glass's lie in the tails of its bands. The cell is neutral, so any charge on the defect comes from the electrodes, whose Fermi level sets it. Every value is for this cell's 7.2 × 10¹³ defects per cm², with no correction to a lone defect. Inside the oxide that density favours smaller charges, lowers a positive defect's levels and raises a negative one's. No value has vibrations or temperature.", "known_errors": "Against 10 measured barriers for electrons, in stacks with stoichiometric interfaces, HSE06 was 1.34 eV off on average (42% of their size), mostly too low. That failed our check, as it did no better between like cases than predicting no change. Against 8 measured barriers for electrons, in stacks with oxidised interfaces, HSE06 was 0.80 eV off on average (25% of their size), mostly too low. That failed our check, as it did no better between like cases than predicting no change. A defect's shift of the barrier had the measured sign in 9 of 9 cases in HSE06, as a median over sites, though 7 of those medians were under 0.1 eV. No formation energy or size of a shift was checked. Where this model's barriers differ from a real gate's, a defect inside the oxide can take another charge there, and its energy differs by about its charge times that. In r²SCAN, doubling the cell's area (at one k-point) lowered the formation energies of charged defects inside the oxide by 0.07 to 0.21 eV in HfO₂ (four cases, averaging 3.5% of their mean size) and by 0.4 to 0.5 eV in SiO₂ (three, 23%). It moved two in amorphous Al₂O₃ by −0.1 and +0.7 eV, the second of which had rebuilt the small cell's glass, and two at an interface by up to 0.06 eV. A harder search, from other random starts, agreed within 0.02 eV in 22 of 23 sampled cases, and lowered one O vacancy in a glass by 1.4 eV (23%). Both used only PET-MAD. Further starts from another learned potential lowered 5 of 50 cases by over 0.1 eV, by a median of 0.4 eV (19%) and up to 4.8, and the method says whether this case had those. No search annealed, so a lower form can still be missed, above all in a glass.", "notes": ["In r²SCAN the oxide's inner atoms hold a little charge at the Fermi level, in the tails of the electrode's states or in states of their own.", "With a free spin HSE06 makes a false magnet of this electrode (0.10 μB on its average atom), which its values here include."], "conventions": "A formation energy exchanges atoms with O₂ molecules. Edges and peaks count from the Fermi level, and the near atoms' places from the defect, with z rising through the oxide from interface 1 to 2. The barrier runs from the Fermi level to the oxide's conduction edge, and HSE06's is for its own relaxed stack. The bands' shift fades towards a far electrode because the two are shorted. A peak is one in the density of Kohn–Sham states on the oxide's atoms near the defect, between −5 and +2.8 eV, and isn't a charge transition level. An orbital of both spins that lay wholly on those atoms would count as two states. The defect's charge state counts from the clean site, and is inferred from the count of electrons, the spin and the electrode's gain of Bader electrons, where those agree. Other charge states are given if they were found within 0.7 eV in r²SCAN, or 0.35 in HSE06. The electrode's gain is a tenth to four fifths of the charge, since the oxide's polarisation offsets part of it, and its outer layer can take part. The energy of moving this site's O atom elsewhere is the vacancy's formation energy plus that of the O in its new place, in a separate cell with r²SCAN's structure, so the two don't interact. A negative scavenging energy means that the electrode's interior would take it. An O that is added at the interface often takes another's site and pushes that one along it or into the oxide, so its energy depends on this model's structure.", "the_site_in_the_clean_stack_in_r²SCAN": [{"atom": "O220", "bonds_angstrom": ["Hf 2.10", "Hf 2.24", "Hf 2.27", "Hf 2.36"], "bader_charge": -1.38}], "formation_energy_eV": {"HSE06": 6.3, "LAK": 6.6, "r²SCAN": 6.6}, "inferred_charge_state": {"HSE06": "0", "LAK": "0", "r²SCAN": "0"}, "scavenging_energies_eV": {"between the electrode's inner atoms": {"HSE06": 2.08, "LAK": 2.53, "r²SCAN": 2.24}, "in a vacancy of C that the electrode already has": {"HSE06": 0.72, "LAK": 1.14, "r²SCAN": 0.74}}, "moving_its_O_to_the_nearer_interface_eV": {"HSE06": 1.58, "LAK": 1.89, "r²SCAN": 1.68}, "electron_barrier_of_the_clean_interface_eV": {"HSE06": 1.23, "LAK": 0.94, "r²SCAN": 0.91}, "agreement_of_the_functionals": {"formation_energy": "the same sign in all, with a spread of 0.30 eV, or 5% of its mean size"}, "relaxed_structure": {"HSE06": {"bonds_angstrom": {"Hf274": {"O219": 1.98, "O173": 1.99, "O277": 2.02, "O281": 2.12, "O225": 2.45}, "Hf204": {"O232": 2.1, "O281": 2.13, "O171": 2.14, "O236": 2.18, "O122": 2.2, "O225": 2.33, "O102": 2.44}, "Hf165": {"O184": 2.07, "O249": 2.08, "O250": 2.15, "O277": 2.15, "O253": 2.18, "O161": 2.25}, "Hf216": {"O128": 1.93, "O247": 2.04, "O226": 2.13, "O161": 2.14, "O189": 2.23, "O184": 2.32}}, "distances_across_the_vacancy_angstrom": {"Hf274–Hf204": {"now": 3.25, "clean": 3.22}, "Hf165–Hf216": {"now": 3.26, "clean": 3.23}, "Hf274–Hf165": {"now": 3.42, "clean": 3.42}, "Hf274–Hf216": {"now": 3.69, "clean": 3.73}, "Hf204–Hf165": {"now": 4.07, "clean": 3.99}, "Hf204–Hf216": {"now": 4.34, "clean": 4.21}}, "largest_move_of_a_host_atom_angstrom": {"within 5 Å": 0.1, "beyond": 0.09}, "near_atoms_angstrom": {"Hf274": [0.84, 1.33, 1.32], "Hf165": [-1.62, -1.05, 1.23], "Hf204": [2.04, -1.04, -0.54], "Hf216": [-1.72, 0.97, -1.32], "O184": [-1.9, -1.29, -0.81], "O277": [-0.62, 0.45, 2.41], "O236": [0.52, -1.7, -1.96], "O281": [2.5, 0.95, 0.06], "O225": [1.95, -0.8, 1.77], "O128": [-0.21, 1.21, -2.5], "O161": [-2.57, 0.9, 0.64], "O250": [-1.04, -3.07, 0.78], "O226": [-1.29, 2.99, -0.8], "O102": [2.4, 0.52, -2.39], "Hf107": [-0.91, -3.01, -1.41], "O232": [1.73, -3.06, -0.06], "O219": [0.29, 3.19, 1.71], "O173": [2.31, 1.65, 2.62], "O247": [-2.81, -0.03, -2.73], "O249": [-3.66, -1.4, 1.1], "O171": [3.99, -1.27, 0.32], "O253": [-2.18, -1.41, 3.31], "O122": [3.02, -2.14, -2.17], "O189": [-3.55, 2.2, -1.62]}}, "r²SCAN": {"bonds_angstrom": {"Hf274": {"O219": 1.98, "O173": 1.99, "O277": 2.02, "O281": 2.13, "O225": 2.48}, "Hf204": {"O232": 2.11, "O281": 2.14, "O171": 2.14, "O236": 2.18, "O122": 2.21, "O225": 2.31, "O102": 2.43}, "Hf165": {"O184": 2.08, "O249": 2.08, "O250": 2.15, "O277": 2.16, "O253": 2.17, "O161": 2.25}, "Hf216": {"O128": 1.93, "O247": 2.04, "O226": 2.13, "O161": 2.14, "O189": 2.24, "O184": 2.31}}, "distances_across_the_vacancy_angstrom": {"Hf274–Hf204": {"now": 3.25, "clean": 3.22}, "Hf165–Hf216": {"now": 3.25, "clean": 3.22}, "Hf274–Hf165": {"now": 3.43, "clean": 3.43}, "Hf274–Hf216": {"now": 3.68, "clean": 3.72}, "Hf204–Hf165": {"now": 4.05, "clean": 3.97}, "Hf204–Hf216": {"now": 4.31, "clean": 4.18}}, "largest_move_of_a_host_atom_angstrom": {"within 5 Å": 0.11, "beyond": 0.06}}}, "other_minima_without_the_electronic_search": {"r²SCAN": [{"eV_higher": 0.18}]}, "electrons": {"HSE06": {"oxide_edges_nearest_the_defect_in_the_clean_stack_eV": {"valence": -4.49, "conduction": 1.07}, "those_edges_as_the_layer_of_defects_shifts_them_eV": {"valence": -4.49, "conduction": 1.07}, "peaks_that_it_adds_in_that_gap": [{"eV": -1.42, "state": "filled", "states_on_the_near_atoms": 1.8, "mostly_on": ["Hf274", "Hf165", "Hf204", "Hf216"]}, {"eV": 0.76, "state": "empty", "states_on_the_near_atoms": 0.6, "mostly_on": ["Hf204", "Hf165", "Hf216", "Hf274"]}], "bader_electrons_gained_by_the_electrode": 0.04, "bader_charges": {"Hf274": 2.11, "Hf204": 2.58, "Hf165": 2.47, "Hf216": 2.61}, "their_changes_from_the_clean_stack": {"Hf274": -0.63, "Hf204": -0.21, "Hf165": -0.28, "Hf216": -0.15}, "spin_on_the_near_atoms_muB": 0.0, "shift_of_the_oxide's_bands_eV_by_distance_from_that_interface": {"4 Å": 0.0, "6 Å": 0.0, "9 Å": 0.0, "12 Å": -0.01, "15 Å": -0.01}}, "LAK": {"oxide_edges_nearest_the_defect_in_the_clean_stack_eV": {"valence": -3.8, "conduction": 0.78}, "those_edges_as_the_layer_of_defects_shifts_them_eV": {"valence": -3.77, "conduction": 0.81}, "peaks_that_it_adds_in_that_gap": [{"eV": -1.23, "state": "filled", "states_on_the_near_atoms": 1.8, "mostly_on": ["Hf274", "Hf165", "Hf204", "Hf216"]}, {"eV": 0.52, "state": "empty", "states_on_the_near_atoms": 0.5, "mostly_on": ["Hf204", "Hf165", "Hf216"]}], "bader_electrons_gained_by_the_electrode": 0.02, "bader_charges": {"Hf274": 2.07, "Hf204": 2.58, "Hf165": 2.48, "Hf216": 2.62}, "their_changes_from_the_clean_stack": {"Hf274": -0.67, "Hf204": -0.21, "Hf165": -0.27, "Hf216": -0.14}, "spin_on_the_near_atoms_muB": 0.0, "shift_of_the_oxide's_bands_eV_by_distance_from_that_interface": {"4 Å": 0.0, "6 Å": 0.01, "9 Å": 0.02, "12 Å": 0.01, "15 Å": 0.0}}, "r²SCAN": {"oxide_edges_nearest_the_defect_in_the_clean_stack_eV": {"valence": -3.69, "conduction": 0.76}, "those_edges_as_the_layer_of_defects_shifts_them_eV": {"valence": -3.66, "conduction": 0.78}, "peaks_that_it_adds_in_that_gap": [{"eV": -1.09, "state": "filled", "states_on_the_near_atoms": 1.7, "mostly_on": ["Hf274", "Hf165", "Hf204", "Hf216"]}, {"eV": 0.49, "state": "empty", "states_on_the_near_atoms": 0.4, "mostly_on": ["Hf204", "Hf165", "Hf216"]}], "bader_electrons_gained_by_the_electrode": 0.03, "bader_charges": {"Hf274": 2.1, "Hf204": 2.51, "Hf165": 2.42, "Hf216": 2.55}, "their_changes_from_the_clean_stack": {"Hf274": -0.59, "Hf204": -0.22, "Hf165": -0.28, "Hf216": -0.15}, "spin_on_the_near_atoms_muB": 0.0, "shift_of_the_oxide's_bands_eV_by_distance_from_that_interface": {"4 Å": 0.0, "6 Å": 0.01, "9 Å": 0.02, "12 Å": 0.0, "15 Å": 0.0}}}, "run_times": ["search of the defect's forms with the learned potential PET-MAD, 5 runs (284 to 286 atoms): 180 to 466 s each on 16 vCPUs (AMD EPYC, Intel Xeon).", "relaxation with r²SCAN (285 atoms): 162 s on 16 vCPUs (AMD EPYC).", "single point with r²SCAN, 7 runs (284 to 286 atoms): 2,310 to 4,754 s each on 32 vCPUs (AMD EPYC, Intel Xeon).", "relaxation with r²SCAN, 22 runs (284 to 286 atoms): 930 to 4,488 s each on 32 vCPUs (AMD EPYC, Intel Xeon).", "relaxations with a learned potential, and not DFT, 5 runs (284 to 286 atoms): 6 to 13 s each on one shared H100.", "single point with r²SCAN, 6 runs (284 to 286 atoms): 103 to 155 s each on one H200.", "single point with HSE06, 9 runs (284 to 286 atoms): 103 to 978 s each on one H200.", "relaxation with HSE06, 6 runs (284 to 285 atoms): 162 to 396 s each on one H200.", "single point with LAK, 6 runs (284 to 286 atoms): 2,694 to 4,637 s each on 32 vCPUs (AMD EPYC, Intel Xeon).", "survey of an interstitial's places with the learned potential PET-MAD, 2 runs (286 atoms): 98 to 179 s each on 16 vCPUs (AMD EPYC, Intel Xeon).", "single point with PBEsol, 5 runs (284 to 286 atoms): 959 to 1,430 s each on 32 vCPUs (AMD EPYC, Intel Xeon)."]}